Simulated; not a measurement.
{"material": "amorphous Ge₂₃In₁₈S₅₉", "family": "infrared chalcogenide glasses", "design": {"base": "S", "second": "Ge", "second_percent": 23, "third": "In", "third_percent": 18, "fourth": null, "fourth_percent": 0}, "nominal_atomic_percent": {"Ge": 23.0, "In": 18.0, "S": 59.0}, "method": "One cell of this glass, which learned potentials quenched from the melt and DFT then relaxed. One cell's values scatter about the glass's. The melts were cooled under a load, which was chosen to bring six trial glasses near their measured densities. So fast a quench leaves more disorder than a real glass has, and the composition may really crystallise or unmix. VASP then calculated the cells in r²SCAN+rVV10 at one k-point, without spin. A cell counts as relaxed if no force is over 0.15 eV/Å. A learned potential proposes how the ions follow a strain or a field, and directions in which it slides are pinned. That can leave one cell's modulus a fifth too high. The moduli are Voigt's averages, an upper bound. Neighbours are counted within 0.4 Å of the sum of their covalent radii but not across four-membered rings, and their means are over the atoms. The mean bond length averages each kind of bond's median. The formation energy is from the elements' crystals and molecules, whose runs had their own cutoff and k-meshes, with no correction. The electrons' responses are plain r²SCAN's. The spectrum is of independent electrons on a finer mesh, with the empty bands raised by HSE06's shift. Tauc's line is fitted where α is 100,000 to 400,000 per cm. The index is at 1550 nm, from that spectrum alone. The index leaves out the defects' absorption, below the Tauc gap or under 0.25 eV in r²SCAN. A nearly gapless cell's index can be a fifth from the others'.", "check_against_measurements": {"summary": "Against measurements on chalcogenide films and glasses, this method's mean error, and its root-mean-square error in a change, were: density 3% low and 4% (32 cases, and 1 with no value); Young's modulus 14% low and 20% (32 cases); index 7% high and 11% (18 cases); dielectric constant κ 4% high and 24% (8 cases, and 2 with no value); Tauc gap 22% low and 29% (27 cases). Over amorphous materials of all sorts, they were 1% high and 2% for 50 bond lengths, and 1% high and 13% for 53 coordination numbers. Between like materials the Tauc gap did no better than predicting no change. There were too few cases to judge dielectric constant κ. No formation energy or thermal conductivity was compared.", "properties": {"density": {"bar": "met", "least_change_taken_as_resolved": "10%"}, "Young's modulus": {"bar": "missed, with an error in a change of 20%, against a bar of 13% and 44% for predicting no change", "least_change_taken_as_resolved": "22%"}, "refractive index": {"bar": "missed, with an error in a change of 11%, against a bar of 3.5% and 22% for predicting no change", "least_change_taken_as_resolved": "13%"}, "mean bond length": {"bar": "missed, with an error in a change of 2.7% among films, against a bar of 2% and 22% for predicting no change", "least_change_taken_as_resolved": "4%"}, "mean coordination number": {"bar": "missed, with an error in a change of 13% (15% among films), against a bar of 10% and 69% for predicting no change", "least_change_taken_as_resolved": "17%"}}, "failed": {"Tauc gap, between like materials": "an error in a change of 29%, against a bar of 9% and 24% for predicting no change"}}, "atoms_in_the_cell": {"Ge": 23, "In": 18, "S": 59}, "density_g_per_cm3": 3.864, "youngs_modulus_gpa": 37.592, "mean_coordination": 3.26, "mean_bond_length_angstrom": 2.448, "formation_energy_ev_per_atom": -0.415, "static_dielectric_constant": 16.812, "refractive_index": 2.571, "tauc_gap_ev": 1.751, "bulk_modulus_gpa": 31.467, "shear_modulus_gpa": 14.449, "electronic_dielectric_constant": 6.683, "hse06_gap_between_levels_at_gamma_ev": 1.929, "failures": [], "structure_from_the_learned_potential": {"cubic_cell_side_angstrom": 13.358, "positions_angstrom": {"Ge": [[4.805, 2.98, 0.922], [1.502, 5.082, 9.488], [12.569, 0.601, 10.347], [5.302, 10.062, 1.752], [11.227, 7.993, 0.008], [0.665, 6.276, 12.747], [5.179, 6.574, 5.327], [3.076, 9.027, 1.488], [7.617, 7.414, 0.635], [8.532, 4.595, 4.908], [5.914, 0.342, 8.417], [8.463, 13.015, 6.855], [9.158, 6.726, 10.443], [8.647, 10.043, 10.211], [3.428, 7.991, 10.687], [0.899, 6.379, 6.889], [9.641, 2.129, 1.429], [2.66, 12.252, 6.636], [1.598, 10.025, 7.578], [4.285, 3.69, 8.051], [12.31, 11.955, 8.332], [10.69, 3.49, 11.553], [7.392, 4.396, 12.089]], "In": [[3.544, 1.521, 10.978], [12.008, 3.475, 4.19], [12.385, 13.2, 4.558], [11.319, 6.987, 4.327], [7.139, 12.906, 0.843], [1.912, 2.939, 5.365], [5.511, 2.852, 4.137], [11.763, 12.244, 0.95], [8.41, 7.323, 6.598], [6.163, 11.634, 4.731], [0.755, 2.694, 0.551], [5.269, 11.359, 11.297], [1.761, 6.235, 2.911], [0.535, 9.732, 3.619], [8.972, 10.023, 3.357], [0.658, 10.84, 11.569], [2.473, 13.073, 2.496], [5.481, 9.955, 7.771]], "S": [[12.308, 5.51, 6.047], [5.888, 0.186, 12.072], [0.28, 13.3, 12.161], [9.995, 8.788, 5.338], [2.854, 8.464, 3.634], [9.585, 8.185, 1.772], [7.664, 10.756, 6.651], [7.942, 2.56, 4.522], [4.316, 12.261, 9.01], [3.082, 1.546, 0.578], [6.099, 7.489, 7.335], [0.541, 0.13, 8.624], [12.058, 2.701, 9.976], [6.405, 9.203, 3.472], [6.364, 9.438, 10.139], [2.352, 5.435, 5.294], [7.884, 13.131, 9.156], [7.21, 5.729, 10.281], [5.754, 2.435, 9.222], [9.012, 8.289, 12.059], [10.203, 4.976, 3.335], [9.71, 0.059, 0.179], [9.572, 8.213, 8.843], [8.15, 12.359, 3.291], [4.83, 12.184, 2.423], [3.193, 8.658, 8.399], [0.416, 8.638, 6.158], [0.742, 3.901, 2.759], [9.148, 4.998, 6.959], [11.847, 10.253, 12.719], [8.639, 2.625, 11.457], [11.57, 11.042, 3.148], [6.531, 1.893, 1.728], [3.033, 10.134, 11.78], [1.616, 4.238, 12.122], [12.929, 7.623, 2.557], [7.315, 6.297, 4.183], [13.227, 10.044, 9.207], [4.504, 4.5, 2.494], [5.186, 3.971, 12.306], [4.102, 10.624, 5.733], [1.546, 10.653, 1.309], [5.486, 4.331, 6.287], [10.715, 1.433, 3.45], [11.57, 3.219, 0.225], [6.744, 10.436, 0.116], [3.814, 5.384, 9.394], [6.156, 0.483, 6.217], [11.445, 11.654, 6.397], [10.883, 12.58, 9.932], [11.034, 5.575, 10.759], [1.312, 11.968, 4.58], [0.146, 0.518, 1.964], [2.775, 6.974, 0.566], [8.486, 5.234, 0.435], [2.417, 2.609, 7.817], [3.484, 1.333, 4.359], [13.039, 1.971, 5.874], [1.149, 7.294, 10.673]]}}, "structure_relaxed_by_dft": {"cubic_cell_side_angstrom": 13.424, "positions_angstrom": {"Ge": [[4.771, 3.013, 0.906], [1.413, 5.173, 9.362], [12.591, 0.554, 10.447], [5.354, 10.151, 1.759], [11.618, 7.858, 0.379], [0.718, 6.358, 12.772], [5.198, 6.619, 5.446], [3.132, 9.084, 1.493], [7.666, 7.546, 0.538], [8.544, 4.623, 4.907], [5.948, 0.389, 8.456], [8.506, 13.089, 6.861], [9.164, 6.739, 10.538], [8.682, 10.004, 10.279], [3.457, 8.016, 10.681], [0.864, 6.469, 6.856], [9.71, 2.059, 1.443], [2.689, 12.349, 6.652], [1.595, 10.096, 7.588], [4.28, 3.683, 8.062], [12.363, 11.973, 8.408], [10.688, 3.485, 11.661], [7.394, 4.419, 12.168]], "In": [[3.521, 1.562, 11.009], [12.011, 3.536, 4.263], [12.464, 13.291, 4.563], [11.29, 7.073, 4.198], [7.187, 13.009, 0.889], [1.869, 2.964, 5.376], [5.509, 2.85, 4.179], [11.877, 12.248, 0.914], [8.468, 7.366, 6.619], [6.196, 11.701, 4.76], [0.73, 2.706, 0.594], [5.338, 11.449, 11.347], [2.176, 6.06, 2.846], [0.525, 9.802, 3.599], [9.005, 10.101, 3.364], [0.69, 10.862, 11.618], [2.471, 13.127, 2.495], [5.488, 10.029, 7.822]], "S": [[12.336, 5.635, 5.986], [5.94, 0.229, 12.168], [0.26, 13.325, 12.269], [10.049, 8.867, 5.359], [2.833, 8.441, 3.623], [9.614, 8.245, 1.78], [7.698, 10.81, 6.682], [7.962, 2.566, 4.585], [4.341, 12.369, 9.059], [3.071, 1.559, 0.569], [6.153, 7.528, 7.424], [0.521, 0.099, 8.72], [12.066, 2.662, 10.098], [6.428, 9.285, 3.502], [6.358, 9.47, 10.188], [2.4, 5.457, 5.374], [7.929, 13.248, 9.175], [7.208, 5.727, 10.339], [5.771, 2.482, 9.276], [9.087, 8.341, 12.084], [10.191, 4.994, 3.294], [9.779, 0.002, 0.162], [9.622, 8.182, 8.902], [8.196, 12.484, 3.321], [4.873, 12.273, 2.428], [3.199, 8.711, 8.387], [0.414, 8.709, 6.15], [0.71, 3.955, 2.805], [9.207, 5.012, 6.95], [12.065, 10.11, 12.902], [8.629, 2.614, 11.587], [11.629, 11.11, 3.182], [6.518, 2.007, 1.768], [3.087, 10.171, 11.812], [1.59, 4.3, 12.25], [13.017, 7.657, 2.469], [7.301, 6.327, 4.218], [13.318, 10.056, 9.247], [4.496, 4.588, 2.499], [5.169, 4.008, 12.356], [4.109, 10.687, 5.755], [1.609, 10.718, 1.313], [5.537, 4.341, 6.334], [10.743, 1.45, 3.479], [11.582, 3.208, 0.278], [6.813, 10.514, 0.13], [3.741, 5.395, 9.366], [6.159, 0.509, 6.238], [11.527, 11.722, 6.447], [10.945, 12.528, 10.056], [11.041, 5.549, 10.822], [1.332, 12.04, 4.616], [0.124, 0.523, 2.011], [2.893, 7.073, 0.472], [8.496, 5.312, 0.409], [2.492, 2.486, 7.806], [3.462, 1.352, 4.36], [13.051, 2.002, 5.943], [1.153, 7.305, 10.644]]}}, "run_times": ["melt and quench on a learned NEP in LAMMPS, and an anneal on PET-MAD-S 1.6, 6 runs (100 atoms): 1,319 to 1,863 s each on 4 vCPUs (AMD EPYC).", "r²SCAN+rVV10 relaxation in VASP, 6 runs (100 atoms): 439 to 2,518 s each on 16 vCPUs (AMD EPYC, Intel Xeon).", "r²SCAN response to a field in VASP, 4 runs (100 atoms): 1,555 to 2,574 s each on 16 vCPUs (AMD EPYC).", "r²SCAN+rVV10 force constants in VASP, 4 runs (100 atoms): 553 to 654 s each on 16 vCPUs (AMD EPYC).", "r²SCAN+rVV10 elastic constants in VASP, 6 runs (100 atoms): 804 to 1,106 s each on 16 vCPUs (AMD EPYC, Intel Xeon).", "HSE06 levels in VASP, 4 runs (100 atoms): 120 to 153 s each on 16 vCPUs (AMD EPYC).", "r²SCAN optical spectrum in VASP, 4 runs (100 atoms): 430 to 544 s each on 16 vCPUs (AMD EPYC)."]}